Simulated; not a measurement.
{"formula": "Na2ZrMo3O12", "space_group": "C2/c", "property": "relaxed structure and formation energy", "method": {"name": "r²SCAN", "program": "dft", "known_error": "On oxides and halides in our tests, it missed measured formation enthalpies by 0.07 eV per atom and volumes by 1% on average. Its competing phases and elements may have used any of our builds. Put on one zero, their energies agreed within 0.13 meV per atom in nine of ten, but about one magnetic run in fifty ended in another state."}, "notes": ["The hull is built from a list of measured and predicted phases of these elements, in the same method. Most of those were relaxed by a learned potential and then loosely by DFT, which in a few left the potential's cell as it was.", "In our tests the cohesive energies of 22 transition metals missed by 0.4 eV per atom on average, and a compound carries its elements' errors in proportion.", "A label such as Mo1 counts that element's sites, in the structure's order.", "The formation energy is relative to bcc Na, ω-Zr (lower in r²SCAN than its usual form), bcc Mo and O₂ molecules.", "A real form can lie above another if it is made at high pressure or temperature. DFT can also misrank two forms, as r²SCAN puts rutile above anatase, and hcp Co above bcc.", "In a wide-gap oxide of Ti, V, Nb, Ta, Mo or W, the gap in r²SCAN is typically 0 to 15% below the measured edge of absorption, by our tests."], "caution": "Some of these results are doubtful; see the notes after them.", "structure": {"cell": {"a": 16.335, "b": 11.289, "c": 5.014, "beta": 103.74}, "sites": [["Na", "8f", 0.1625, 0.12, 0.407], ["Zr", "4e", 0, 0.3742, 0.25], ["Mo", "4e", 0, 0.8562, 0.25], ["Mo", "8f", 0.1633, 0.3933, 0.8945], ["O", "8f", 0.0493, 0.23, 0.5222], ["O", "8f", 0.0731, 0.462, 0.624], ["O", "8f", 0.0785, 0.0561, 0.9461], ["O", "8f", 0.103, 0.3092, 0.0868], ["O", "8f", 0.2184, 0.2957, 0.7441], ["O", "8f", 0.2323, 0.4705, 0.1626]], "relaxed_in": "r²SCAN", "before_relaxation": {"source": "a calculated one from the Materials Project", "space_group": "C2/c", "cell": {"a": 16.794, "b": 11.415, "c": 5.169, "beta": 101.3}, "sites": [["Na", "8f", 0.1586, 0.1279, 0.3739], ["Zr", "4e", 0, 0.3759, 0.25], ["Mo", "4e", 0, 0.8596, 0.25], ["Mo", "8f", 0.1581, 0.3919, 0.8652], ["O", "8f", 0.0455, 0.23, 0.5171], ["O", "8f", 0.0683, 0.4582, 0.6158], ["O", "8f", 0.0783, 0.0535, 0.9304], ["O", "8f", 0.1049, 0.3143, 0.0941], ["O", "8f", 0.2143, 0.2862, 0.7364], ["O", "8f", 0.2247, 0.4875, 0.0789]]}}, "values": {"formation_energy_eV_per_atom": -2.434, "energy_above_hull_meV_per_atom": 7, "cohesive_energy_eV_per_atom": 5.7, "band_gap_eV": 3.13, "gap_is_direct": false, "least_direct_gap_eV": 3.22, "density_g_per_cm3": 4.56, "volume_Å3_per_atom": 12.47, "magnetic_order": "none", "dimensions_of_bonding": 3, "is_polar": false, "nearest_neighbours_Å": {"Mo–O": 1.71, "Zr–O": 2.15, "Na–O": 2.41}, "neighbours": {"Na": "8 O at 2.41 to 2.71 Å [distorted NaO₈ triangular dodecahedron]", "Zr": "8 O at 2.15 to 2.37 Å [ZrO₈ triangular dodecahedron]", "Mo1": "4 O (2 at 1.73 and 2 at 1.83 Å) [MoO₄ tetrahedron, angles 106 to 116°]", "Mo2": "5 O (4 at 1.71 to 1.91 and 1 at 2.37 Å) [1 more O at 2.64 Å]", "O1": "1 Mo at 1.83 Å, 1 Zr at 2.15 Å and 1 Na at 2.41 Å", "O2": "1 Mo at 1.91 Å and 2 Zr at 2.20 and 2.37 Å", "O3 and O5": "1 Mo at 1.71 to 1.73 Å and 2 Na at 2.44 to 2.63 Å", "O4": "1 Mo at 1.80 Å, 1 Zr at 2.17 Å (Mo–O–Zr 127°) and 1 Na at 2.71 Å", "O6": "2 Mo at 1.77 and 2.37 Å and 2 Na at 2.49 and 2.63 Å"}, "shortest_distances_of_other_pairs_Å": {"Mo–Mo": 3.48, "Na–Mo": 3.5, "Zr–Mo": 3.55, "Na–Na": 3.69, "Zr–Zr": 3.79, "Na–Zr": 3.86}, "lowest_mixture_of_other_formulas": [{"formula": "Na4ZrMo4O16", "space_group": "I4_1/a", "share_of_atoms": 0.694, "formation_energy_eV_per_atom": -2.399, "structure_is_from": "the Materials Project"}, {"formula": "ZrMo2O8", "space_group": "C2/c", "share_of_atoms": 0.306, "formation_energy_eV_per_atom": -2.535, "structure_is_from": "the Materials Project"}], "energy_above_that_mixture_meV_per_atom": 6}, "measured": ["Measured at an unlisted temperature: a = 16.370 Å, b = 11.350 Å, c = 5.020 Å and β = 103.50° (Kristallografiya 24, 751, 1979; COD 1530179). The relaxed volume is 1.0% smaller. In the measured cell, the relaxed fractional coordinates put every atom within 0.16 Å of its measured place.", "Measured: volume 12.60 Å³/atom (diffraction)."], "notes_on_the_results": {"notes": ["DFT reaches this structure both by itself and after a learned potential has taken the relaxation's first steps. No distortion of lower symmetry was looked for, except any that an order of spins or orbitals brings, so the crystal may be unstable against one.", "The crystal's relaxation moved far from the starting structure.", "Through its 8 O, Na shares edges with 3 Na, 1 Zr and 2 Mo, and corners with 6 Mo. Through its 8 O, Zr shares edges with 2 Na and 2 Zr, and corners with 8 Mo. Through its 4 O, Mo1 shares corners with 6 Na and 2 Zr. Through its 5 O, Mo2 shares edges with 2 Na, and corners with 3 Na, 3 Zr and 2 Mo (Mo–O–Mo 114°).", "The crystal lies 7 meV per atom above another structure of this formula, one built by analogy with a form of Na₂ThMo₃O₁₂, in space group C2/c too but with its atoms arranged differently. That structure has a formation energy of −2.441 eV per atom and 12.1 Å³ per atom, and is listed with 36 atoms in its primitive cell. On its own mesh of k-points, that structure's gap is 3.4 eV in r²SCAN.", "No moments survive from a start with parallel spins.", "The band gap is indirect, from a point near k = (1.11, 0, −0.26) to Γ. The least direct gap lies at Γ. Here k is in the reciprocal axes of the conventional cell."]}, "run_times": {"relaxation_and_ground_state": ["The learned potential PET-MAD, first guess at the structure, which DFT may not use (36 atoms): 21 s on 4 vCPUs (AMD EPYC).", "r²SCAN single point, 3 runs (36 atoms): from 15 s (24 k-points, spin-polarised) to 19 s (96 k-points) on 16 vCPUs (AMD EPYC), summing to 49 s.", "r²SCAN relaxation, 2 runs (36 atoms): 13 s (12 k-points, 10 steps) and 25 s (24 k-points, 9 steps) on 16 vCPUs (AMD EPYC).", "r²SCAN single point with band energies, 3 runs (36 atoms, 24 k-points): from 11 s (bands at 15 k-points) to 22 s (bands at 77 k-points) on 16 vCPUs (AMD EPYC), summing to 47 s.", "Together these used 37 vCPU-minutes."]}}